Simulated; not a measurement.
{"formula": "Zr3Ni2Ga4", "space_group": "C2/m", "property": "magnetic ground state among collinear orders", "method": {"name": "r²SCAN", "program": "dft", "known_error": "On metals of V to Ni other than oxides and halides in our tests, it told rightly whether a magnet has a net moment or is an antiferromagnet in 82 of 96, made strong magnets' net moments 14% too large on average, and gave moments to 13 of 22 that have no magnetic order. Its competing phases and elements may have used any of our builds. Put on one zero, their energies agreed within 0.13 meV per atom in nine of ten, but about one magnetic run in fifty ended in another state."}, "notes": ["The moments are spins alone, and a site's is that within a sphere whose radius is about 0.4 of its atom's shortest bond.", "Plain r²SCAN's moments in the antiferromagnetic metals that we tested were about right where the measured ones are large, but 1 to 2 μB too high where those are about 2 μB or less. Plain r²SCAN also gives moments, small or large, to many metals that have no magnetic order."], "caution": "Some of these results are doubtful; see the notes after them.", "values": {"magnetic_order": "antiferromagnetic", "kind_of_order_is_decided_in_this_method": false, "net_moment_μB_per_formula_unit": 0.0, "site_moments_μB": {"Ni": [0.24, -0.24]}, "list_of_orders": [{"order": "the ground state's order (spins opposed in all of the Ni–Ni pairs at 4.86 Å)", "energy_meV_per_magnetic_atom": -1.6}, {"order": "parallel spins", "energy_meV_per_magnetic_atom": 0}, {"order": "no moments", "energy_meV_per_magnetic_atom": 1.2}]}, "structure": {"cell": {"a": 10.003, "b": 4.077, "c": 7.804, "beta": 110.2}, "sites": [["Zr", "2a", 0, 0, 0], ["Zr", "4i", 0.3637, 0, 0.316], ["Ni", "4i", 0.3155, 0, 0.637], ["Ga", "4i", 0.0792, 0, 0.3937], ["Ga", "4i", 0.2887, 0, 0.9299]], "relaxed_in": "r²SCAN", "starting_structure": "a calculated one from the Alexandria database"}, "ground_state": {"method": "r²SCAN", "program": "dft", "energy_above_hull_meV_per_atom": 50}, "notes_on_the_results": {"notes": ["By their coarse meshes of k-points, the list's energies can be several meV off.", "The magnetic order is undecided, since the lowest states are too close to rank with confidence. One of them has a net moment of 0.5 μB per formula unit, and the values are for another. Spins are parallel out to 4.08 Å, and opposed in all of the Ni–Ni pairs at 4.86 Å and in all at 5.40 Å. The spins form (100) layers 1.2 to 3.5 Å apart, two up and two down. DFT often gives a metal weak moments that the real one lacks, so this one's may not be real.", "This is the lowest state found from 13 collinear starts. The list's distances and energies, per Ni, are from rougher runs with fewer k-points, on the structure relaxed from parallel spins. With the full k-points, and relaxed only where that promised a gain, this state lies 2.4 meV per Ni below parallel spins. Relaxing this order promised next to no gain, so its structure is the one to which the parallel start relaxed."]}}